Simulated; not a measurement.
{"material": "amorphous Al₀.₉Mg₀.₁O₁.₂₄N₀.₁₄ on GaN", "family": "amorphous insulators on GaN and silicon carbide", "design": {"channel": "GaN", "host": "Al", "guest": "Mg", "share": 0.1, "nitrogen": 0.1}, "what": "one periodic stack of amorphous Al₀.₉Mg₀.₁O₁.₂₄N₀.₁₄ and GaN(0001), with two interfaces", "formula": "Al51Ga120Mg6H18N129O78", "method": "Quenched from the melt with the learned potential PET-MAD, and partly relaxed in r²SCAN with the channel's inner planes held. The barriers use this stack's line-up, HSE06 edges for the channel, and dielectric-dependent PBE0 edges for the vibrating glass. The channel is two mirrored halves, whose backs are capped with hydrogen and face each other across a gap.", "check_against_measurements": {"summary": "Barriers for holes were compared with 18 photoemission values from three groups, mostly of simple oxides on GaN. A change of insulator within one group's values was 0.63 eV off, against 1.03 eV for predicting no change, but among the metal oxides alone it was hardly better than predicting no change. Barriers for electrons failed the same check (1.6 eV off, no better than no change), and oxynitrides, the interface's own dipole and the other properties are unchecked.", "properties": {"barrier for holes": {"bar": "missed, with an error in a change of 0.63 eV, where 0.5 was allowed and predicting no change gives 1.03", "least_change_taken_as_resolved": "0.65 eV"}}, "failed": {"barrier for electrons": "an error in a change of 1.63 eV, against a bar of 0.50 and 1.60 for predicting no change"}}, "known_limit": "Against 12 measured cases on GaN and SiC, ten of this method's conduction edges were within about 0.8 eV, as often high as low. MgO's was about 3 eV too low, and that of an oxide of Al and Ti 1.5 eV too high. So a change in the barrier for electrons between insulators was no better than predicting none.", "caveats": ["By our own rule, a cell is partly crystallised if its cations' strongest Bragg peak is over half a perfect crystal's. Glassy ones have 0.15 to 0.4 of it, and some lie between.", "The hybrid's gaps of these glasses can miss those of real films by about 2 eV either way. Silica's is 9.9 eV against a measured 8.9 (Afanas'ev and Stesmans, 2000), and MgO's barriers on GaN are 2.3 eV for holes and 0.1 for electrons, against a measured 1.2 and 2.8 (Supardan and colleagues, 2019)."], "against_photoemission": "This very pair wasn't compared. In the check's Al₂O₃ on GaN, the insulator's conduction edge over the channel's valence edge is 0.13 eV above the median of 3 series of measurements (whose values span 0.8 eV), and the barrier for holes is within 0.1 eV of the median of 2 series of measurements (whose values span 0.8 eV). Nitrogen moves the valence edge, and this design may miss by another amount.", "quench_ps": 13.8, "partly_crystallised": false, "strongest_bragg_peak_of_the_cations": 0.274, "barriers_ev": {"electrons": 1.162, "holes": 2.148}, "r2scan_gap_at_one_k_point_ev": 1.366, "largest_force_left_ev_angstrom": 0.069, "structure_from_learned_potential": {"lattice_angstrom": [[9.567, 5.524, 0.0], [-9.567, 5.524, 0.0], [0.0, 0.0, 45.928]], "sites_fractional": [["Ga", 0.9992, 0.4988, 0.6072], ["Ga", 0.1652, 0.8273, 0.6104], ["Ga", 0.0133, 0.0027, 0.614], ["Ga", 0.1634, 0.3342, 0.6119], ["Ga", 0.3336, 0.6659, 0.6104], ["Ga", 0.3441, 0.1774, 0.6106], ["Ga", 0.4991, 0.5017, 0.6128], ["Ga", 0.6707, 0.8297, 0.6108], ["Ga", 0.5057, 0.0016, 0.6139], ["Ga", 0.671, 0.3373, 0.6078], ["Ga", 0.8332, 0.6715, 0.6087], ["Ga", 0.8369, 0.1648, 0.6096], ["N", 0.1682, 0.6657, 0.5953], ["N", 0.3367, 0.0007, 0.6001], ["N", 0.1729, 0.1713, 0.5979], ["N", 0.3318, 0.4982, 0.5971], ["N", 0.5037, 0.8357, 0.5983], ["N", 0.5045, 0.3388, 0.5957], ["N", 0.6643, 0.665, 0.596], ["N", 0.8414, 0.9978, 0.598], ["N", 0.6682, 0.1655, 0.5973], ["N", 0.8366, 0.5061, 0.5953], ["N", 0.0044, 0.8361, 0.5964], ["N", 0.9986, 0.3312, 0.5957], ["Ga", 0.1674, 0.6669, 0.5536], ["Ga", 0.3343, 0.0001, 0.5554], ["Ga", 0.1669, 0.1672, 0.5551], ["Ga", 0.3333, 0.4993, 0.5549], ["Ga", 0.5006, 0.8338, 0.5551], ["Ga", 0.5001, 0.3348, 0.5539], ["Ga", 0.6655, 0.6659, 0.554], ["Ga", 0.8349, 0.9989, 0.555], ["Ga", 0.6665, 0.1657, 0.5544], ["Ga", 0.8338, 0.5013, 0.5533], ["Ga", 0.0007, 0.8343, 0.5543], ["Ga", 0.0003, 0.3327, 0.5536], ["N", 0.0, 0.5, 0.5404], ["N", 0.1667, 0.8333, 0.5404], ["N", 0.0, 0.0, 0.5404], ["N", 0.1667, 0.3333, 0.5404], ["N", 0.3333, 0.6667, 0.5404], ["N", 0.3333, 0.1667, 0.5404], ["N", 0.5, 0.5, 0.5404], ["N", 0.6667, 0.8333, 0.5404], ["N", 0.5, 0.0, 0.5404], ["N", 0.6667, 0.3333, 0.5404], ["N", 0.8333, 0.6667, 0.5404], ["N", 0.8333, 0.1667, 0.5404], ["Ga", 0.0, 0.5, 0.4978], ["Ga", 0.1667, 0.8333, 0.4978], ["Ga", 0.0, 0.0, 0.4978], ["Ga", 0.1667, 0.3333, 0.4978], ["Ga", 0.3333, 0.6667, 0.4978], ["Ga", 0.3333, 0.1667, 0.4978], ["Ga", 0.5, 0.5, 0.4978], ["Ga", 0.6667, 0.8333, 0.4978], ["Ga", 0.5, 0.0, 0.4978], ["Ga", 0.6667, 0.3333, 0.4978], ["Ga", 0.8333, 0.6667, 0.4978], ["Ga", 0.8333, 0.1667, 0.4978], ["N", 0.1667, 0.6667, 0.4839], ["N", 0.3333, 1.0, 0.4839], ["N", 0.1667, 0.1667, 0.4839], ["N", 0.3333, 0.5, 0.4839], ["N", 0.5, 0.8333, 0.4839], ["N", 0.5, 0.3333, 0.4839], ["N", 0.6667, 0.6667, 0.4839], ["N", 0.8333, 1.0, 0.4839], ["N", 0.6667, 0.1667, 0.4839], ["N", 0.8333, 0.5, 0.4839], ["N", 0.0, 0.8333, 0.4839], ["N", 1.0, 0.3333, 0.4839], ["Ga", 0.1667, 0.6667, 0.4413], ["Ga", 0.3333, 1.0, 0.4413], ["Ga", 0.1667, 0.1667, 0.4413], ["Ga", 0.3333, 0.5, 0.4413], ["Ga", 0.5, 0.8333, 0.4413], ["Ga", 0.5, 0.3333, 0.4413], ["Ga", 0.6667, 0.6667, 0.4413], ["Ga", 0.8333, 1.0, 0.4413], ["Ga", 0.6667, 0.1667, 0.4413], ["Ga", 0.8333, 0.5, 0.4413], ["Ga", 0.0, 0.8333, 0.4413], ["Ga", 1.0, 0.3333, 0.4413], ["N", 0.0, 0.5, 0.4273], ["N", 0.1667, 0.8333, 0.4273], ["N", 0.0, 0.0, 0.4273], ["N", 0.1667, 0.3333, 0.4273], ["N", 0.3333, 0.6667, 0.4273], ["N", 0.3333, 0.1667, 0.4273], ["N", 0.5, 0.5, 0.4273], ["N", 0.6667, 0.8333, 0.4273], ["N", 0.5, 0.0, 0.4273], ["N", 0.6667, 0.3333, 0.4273], ["N", 0.8333, 0.6667, 0.4273], ["N", 0.8333, 0.1667, 0.4273], ["Ga", 0.0, 0.5, 0.3847], ["Ga", 0.1667, 0.8333, 0.3847], ["Ga", 0.0, 0.0, 0.3847], ["Ga", 0.1667, 0.3333, 0.3847], ["Ga", 0.3333, 0.6667, 0.3847], ["Ga", 0.3333, 0.1667, 0.3847], ["Ga", 0.5, 0.5, 0.3847], ["Ga", 0.6667, 0.8333, 0.3847], ["Ga", 0.5, 0.0, 0.3847], ["Ga", 0.6667, 0.3333, 0.3847], ["Ga", 0.8333, 0.6667, 0.3847], ["Ga", 0.8333, 0.1667, 0.3847], ["N", 0.1667, 0.6667, 0.3708], ["N", 0.3333, 1.0, 0.3708], ["N", 0.1667, 0.1667, 0.3708], ["N", 0.3333, 0.5, 0.3708], ["N", 0.5, 0.8333, 0.3708], ["N", 0.5, 0.3333, 0.3708], ["N", 0.6667, 0.6667, 0.3708], ["N", 0.8333, 1.0, 0.3708], ["N", 0.6667, 0.1667, 0.3708], ["N", 0.8333, 0.5, 0.3708], ["N", 0.0, 0.8333, 0.3708], ["N", 1.0, 0.3333, 0.3708], ["H", 0.3333, 1.0, 0.3486], ["H", 0.1667, 0.1667, 0.3486], ["H", 0.3333, 0.5, 0.3486], ["H", 0.5, 0.8333, 0.3486], ["H", 0.6667, 0.6667, 0.3486], ["H", 0.6667, 0.1667, 0.3486], ["H", 0.8333, 0.5, 0.3486], ["H", 0.0, 0.8333, 0.3486], ["H", 1.0, 0.3333, 0.3486], ["Ga", 0.9972, 0.4971, 0.0008], ["Ga", 0.1665, 0.8357, 0.999], ["Ga", 0.0033, 0.9999, 0.0008], ["Ga", 0.1687, 0.3337, 0.0022], ["Ga", 0.3318, 0.6688, 0.0016], ["Ga", 0.3437, 0.175, 0.9947], ["Ga", 0.5057, 0.5066, 0.998], ["Ga", 0.6705, 0.8349, 0.0002], ["Ga", 0.496, 0.0006, 0.0015], ["Ga", 0.6699, 0.3341, 0.9981], ["Ga", 0.8264, 0.6588, 0.0015], ["Ga", 0.8339, 0.1636, 0.9985], ["N", 0.1632, 0.6674, 0.0144], ["N", 0.3309, 0.0042, 0.0137], ["N", 0.1741, 0.1685, 0.013], ["N", 0.3356, 0.5024, 0.0134], ["N", 0.5011, 0.8347, 0.0134], ["N", 0.5068, 0.3403, 0.0127], ["N", 0.6646, 0.6693, 0.0152], ["N", 0.8366, 0.0008, 0.0143], ["N", 0.6677, 0.1652, 0.0134], ["N", 0.8333, 0.495, 0.0147], ["N", 0.9967, 0.8296, 0.0132], ["N", 0.999, 0.3307, 0.0145], ["Ga", 0.1657, 0.667, 0.0566], ["Ga", 0.3326, 0.0014, 0.056], ["Ga", 0.169, 0.1668, 0.0559], ["Ga", 0.3346, 0.5005, 0.0564], ["Ga", 0.5007, 0.8338, 0.0564], ["Ga", 0.501, 0.3341, 0.0553], ["Ga", 0.6657, 0.6665, 0.0568], ["Ga", 0.8338, 0.0004, 0.0564], ["Ga", 0.6674, 0.1672, 0.056], ["Ga", 0.8327, 0.4984, 0.0567], ["Ga", 0.9997, 0.8326, 0.0562], ["Ga", 0.9993, 0.3326, 0.0566], ["N", 0.0, 0.5, 0.0705], ["N", 0.1667, 0.8333, 0.0705], ["N", 0.0, 0.0, 0.0705], ["N", 0.1667, 0.3333, 0.0705], ["N", 0.3333, 0.6667, 0.0705], ["N", 0.3333, 0.1667, 0.0705], ["N", 0.5, 0.5, 0.0705], ["N", 0.6667, 0.8333, 0.0705], ["N", 0.5, 0.0, 0.0705], ["N", 0.6667, 0.3333, 0.0705], ["N", 0.8333, 0.6667, 0.0705], ["N", 0.8333, 0.1667, 0.0705], ["Ga", 0.0, 0.5, 0.1131], ["Ga", 0.1667, 0.8333, 0.1131], ["Ga", 0.0, 0.0, 0.1131], ["Ga", 0.1667, 0.3333, 0.1131], ["Ga", 0.3333, 0.6667, 0.1131], ["Ga", 0.3333, 0.1667, 0.1131], ["Ga", 0.5, 0.5, 0.1131], ["Ga", 0.6667, 0.8333, 0.1131], ["Ga", 0.5, 0.0, 0.1131], ["Ga", 0.6667, 0.3333, 0.1131], ["Ga", 0.8333, 0.6667, 0.1131], ["Ga", 0.8333, 0.1667, 0.1131], ["N", 0.1667, 0.6667, 0.127], ["N", 0.3333, 1.0, 0.127], ["N", 0.1667, 0.1667, 0.127], ["N", 0.3333, 0.5, 0.127], ["N", 0.5, 0.8333, 0.127], ["N", 0.5, 0.3333, 0.127], ["N", 0.6667, 0.6667, 0.127], ["N", 0.8333, 1.0, 0.127], ["N", 0.6667, 0.1667, 0.127], ["N", 0.8333, 0.5, 0.127], ["N", 0.0, 0.8333, 0.127], ["N", 1.0, 0.3333, 0.127], ["Ga", 0.1667, 0.6667, 0.1696], ["Ga", 0.3333, 1.0, 0.1696], ["Ga", 0.1667, 0.1667, 0.1696], ["Ga", 0.3333, 0.5, 0.1696], ["Ga", 0.5, 0.8333, 0.1696], ["Ga", 0.5, 0.3333, 0.1696], ["Ga", 0.6667, 0.6667, 0.1696], ["Ga", 0.8333, 1.0, 0.1696], ["Ga", 0.6667, 0.1667, 0.1696], ["Ga", 0.8333, 0.5, 0.1696], ["Ga", 0.0, 0.8333, 0.1696], ["Ga", 1.0, 0.3333, 0.1696], ["N", 0.0, 0.5, 0.1836], ["N", 0.1667, 0.8333, 0.1836], ["N", 0.0, 0.0, 0.1836], ["N", 0.1667, 0.3333, 0.1836], ["N", 0.3333, 0.6667, 0.1836], ["N", 0.3333, 0.1667, 0.1836], ["N", 0.5, 0.5, 0.1836], ["N", 0.6667, 0.8333, 0.1836], ["N", 0.5, 0.0, 0.1836], ["N", 0.6667, 0.3333, 0.1836], ["N", 0.8333, 0.6667, 0.1836], ["N", 0.8333, 0.1667, 0.1836], ["Ga", 0.0, 0.5, 0.2262], ["Ga", 0.1667, 0.8333, 0.2262], ["Ga", 0.0, 0.0, 0.2262], ["Ga", 0.1667, 0.3333, 0.2262], ["Ga", 0.3333, 0.6667, 0.2262], ["Ga", 0.3333, 0.1667, 0.2262], ["Ga", 0.5, 0.5, 0.2262], ["Ga", 0.6667, 0.8333, 0.2262], ["Ga", 0.5, 0.0, 0.2262], ["Ga", 0.6667, 0.3333, 0.2262], ["Ga", 0.8333, 0.6667, 0.2262], ["Ga", 0.8333, 0.1667, 0.2262], ["N", 0.1667, 0.6667, 0.2401], ["N", 0.3333, 1.0, 0.2401], ["N", 0.1667, 0.1667, 0.2401], ["N", 0.3333, 0.5, 0.2401], ["N", 0.5, 0.8333, 0.2401], ["N", 0.5, 0.3333, 0.2401], ["N", 0.6667, 0.6667, 0.2401], ["N", 0.8333, 1.0, 0.2401], ["N", 0.6667, 0.1667, 0.2401], ["N", 0.8333, 0.5, 0.2401], ["N", 0.0, 0.8333, 0.2401], ["N", 1.0, 0.3333, 0.2401], ["H", 0.3333, 1.0, 0.2623], ["H", 0.1667, 0.1667, 0.2623], ["H", 0.3333, 0.5, 0.2623], ["H", 0.5, 0.8333, 0.2623], ["H", 0.6667, 0.6667, 0.2623], ["H", 0.6667, 0.1667, 0.2623], ["H", 0.8333, 0.5, 0.2623], ["H", 0.0, 0.8333, 0.2623], ["H", 1.0, 0.3333, 0.2623], ["O", 0.5049, 0.532, 0.9571], ["O", 0.3622, 0.6221, 0.7444], ["Al", 0.704, 0.8773, 0.7277], ["O", 0.6764, 0.8282, 0.6521], ["O", 0.0633, 0.46, 0.7552], ["O", 0.3689, 0.2385, 0.7553], ["Al", 0.7322, 0.6364, 0.7792], ["Al", 0.3083, 0.0692, 0.77], ["Al", 0.3566, 0.3181, 0.8467], ["O", 0.792, 0.9655, 0.9075], ["O", 0.0938, 0.5208, 0.8633], ["O", 0.0559, 0.1194, 0.8194], ["O", 0.8222, 0.4634, 0.7398], ["Al", 0.2174, 0.6329, 0.8896], ["Mg", 0.8422, 0.5518, 0.931], ["O", 0.7581, 0.5918, 0.9656], ["Mg", 0.1734, 0.8202, 0.8116], ["Al", 0.3323, 0.8276, 0.9417], ["O", 0.6822, 0.2923, 0.9576], ["Al", 0.8514, 0.7161, 0.8293], ["O", 0.6223, 0.7081, 0.7107], ["N", 0.6164, 0.6888, 0.9007], ["Al", 0.4827, 0.5685, 0.7311], ["O", 0.4585, 0.9565, 0.7223], ["O", 0.1718, 0.8479, 0.9586], ["Al", 0.9748, 0.2991, 0.6723], ["N", 0.0684, 0.3549, 0.8124], ["O", 0.8878, 0.4069, 0.9088], ["Al", 0.9927, 0.7995, 0.6679], ["O", 0.2657, 0.0457, 0.8068], ["Al", 0.1971, 0.5712, 0.7297], ["O", 0.3311, 0.3448, 0.8082], ["O", 0.358, 0.4213, 0.7117], ["Mg", 0.3091, 0.4839, 0.6705], ["Mg", 0.4423, 0.6632, 0.7842], ["O", 0.1446, 0.9991, 0.9088], ["Al", 0.832, 0.4735, 0.6699], ["O", 0.3006, 0.9736, 0.6847], ["Al", 0.6955, 0.9895, 0.665], ["N", 0.8425, 0.1458, 0.9565], ["Al", 0.515, 0.1505, 0.9422], ["O", 0.7574, 0.5536, 0.8093], ["Al", 0.0553, 0.8918, 0.9374], ["O", 0.8544, 0.3444, 0.6911], ["Al", 0.5688, 0.0874, 0.8819], ["O", 0.5371, 0.2823, 0.8034], ["Al", 0.8209, 0.5951, 0.7171], ["N", 0.5004, 0.5067, 0.6537], ["O", 0.6796, 0.1335, 0.9143], ["Al", 0.9906, 0.5833, 0.7554], ["Al", 0.2006, 0.484, 0.8398], ["O", 0.1409, 0.6955, 0.7342], ["O", 0.6172, 0.8851, 0.761], ["O", 0.1592, 0.9504, 0.75], ["O", 0.8411, 0.1475, 0.6502], ["O", 0.7928, 0.7954, 0.7995], ["Al", 0.6526, 0.3675, 0.8334], ["N", 0.4001, 0.2145, 0.9552], ["Mg", 0.2548, 0.8818, 0.7223], ["Al", 0.931, 0.1837, 0.8259], ["Al", 0.5475, 0.3691, 0.6692], ["O", 0.6843, 0.3675, 0.6469], ["Al", 0.8137, 0.2797, 0.9373], ["O", 0.2624, 0.1435, 0.8602], ["O", 0.5591, 0.1656, 0.8476], ["O", 0.8755, 0.7041, 0.7503], ["Al", 0.4442, 0.0817, 0.817], ["O", 0.5661, 0.9318, 0.8689], ["Al", 0.4674, 0.3672, 0.7828], ["Al", 0.1556, 0.4996, 0.9493], ["Al", 0.3013, 0.1334, 0.9002], ["O", 0.0552, 0.2112, 0.9094], ["Al", 0.0932, 0.0137, 0.8434], ["Al", 0.1401, 0.6239, 0.6647], ["Al", 0.2558, 0.2634, 0.7303], ["O", 0.3894, 0.2129, 0.6518], ["O", 0.0306, 0.0218, 0.9601], ["O", 0.031, 0.838, 0.8316], ["Al", 0.571, 0.0209, 0.7524], ["O", 0.133, 0.332, 0.6517], ["O", 0.1286, 0.2395, 0.7574], ["Al", 0.0193, 0.0585, 0.6881], ["O", 0.9888, 0.4729, 0.9597], ["Al", 0.6301, 0.5475, 0.8828], ["Al", 0.7113, 0.9009, 0.7963], ["Al", 0.0159, 0.1656, 0.9476], ["Al", 0.9817, 0.8899, 0.7409], ["O", 0.1601, 0.5218, 0.6936], ["Al", 0.7327, 0.2959, 0.7198], ["O", 0.7331, 0.1738, 0.7444], ["N", 0.6886, 0.5131, 0.6913], ["O", 0.2763, 0.6038, 0.8098], ["O", 0.3509, 0.3184, 0.9068], ["Al", 0.8215, 0.817, 0.8924], ["O", 0.9823, 0.482, 0.6481], ["Mg", 0.924, 0.1744, 0.7417], ["O", 0.2317, 0.7644, 0.9098], ["O", 0.7111, 0.9902, 0.7017], ["O", 0.1487, 0.338, 0.9608], ["N", 0.8812, 0.7591, 0.9237], ["Al", 0.4835, 0.0479, 0.6889], ["O", 0.2577, 0.3914, 0.8617], ["O", 0.9608, 0.878, 0.7021], ["Al", 0.9141, 0.3883, 0.872], ["O", 0.5547, 0.7932, 0.8151], ["O", 0.9602, 0.6403, 0.6901], ["Al", 0.1537, 0.2617, 0.7955], ["O", 0.3626, 0.8969, 0.8273], ["O", 0.8283, 0.7013, 0.649], ["O", 0.9037, 0.2161, 0.863], ["N", 0.066, 0.996, 0.6538], ["O", 0.1958, 0.1393, 0.7024], ["O", 0.5701, 0.2272, 0.6992], ["O", 0.8084, 0.4077, 0.8485], ["O", 0.1215, 0.7674, 0.6494], ["O", 0.3701, 0.6819, 0.8674], ["Al", 0.9187, 0.0954, 0.8862], ["O", 0.874, 0.9633, 0.7455], ["Al", 0.1082, 0.5099, 0.7922], ["Al", 0.4789, 0.3844, 0.9369], ["O", 0.4685, 0.9909, 0.9609], ["O", 0.9874, 0.1905, 0.7003], ["Al", 0.5249, 0.7814, 0.8933], ["O", 0.4549, 0.0408, 0.7763], ["N", 0.5508, 0.5456, 0.7668], ["O", 0.784, 0.6786, 0.8639], ["O", 0.2898, 0.6651, 0.9618], ["O", 0.2981, 0.6472, 0.6495], ["O", 0.2116, 0.5008, 0.913], ["Al", 0.2196, 0.3567, 0.8998], ["Al", 0.4546, 0.821, 0.8405], ["O", 0.9428, 0.9722, 0.8665], ["O", 0.5469, 0.0085, 0.6556], ["O", 0.0518, 0.6342, 0.7914], ["O", 0.5388, 0.4193, 0.854], ["Al", 0.6882, 0.9757, 0.9368], ["O", 0.4471, 0.1088, 0.9042], ["O", 0.7937, 0.0749, 0.8043], ["Al", 0.6908, 0.6845, 0.942], ["Al", 0.6604, 0.6556, 0.6703], ["Al", 0.2466, 0.0835, 0.6705], ["O", 0.6873, 0.8343, 0.9598], ["O", 0.635, 0.4557, 0.914], ["O", 0.5029, 0.8554, 0.9246]]}, "structure_after_r2scan": {"lattice_angstrom": [[9.567, 5.524, 0.0], [-9.567, 5.524, 0.0], [0.0, 0.0, 45.928]], "sites_fractional": [["Ga", 0.9974, 0.4977, 0.6074], ["Ga", 0.1628, 0.8259, 0.6106], ["Ga", 0.0112, 0.0018, 0.6139], ["Ga", 0.1611, 0.3333, 0.6122], ["Ga", 0.3319, 0.6653, 0.6108], ["Ga", 0.3422, 0.1764, 0.6107], ["Ga", 0.4966, 0.5, 0.6132], ["Ga", 0.6687, 0.8286, 0.611], ["Ga", 0.5031, 0.0005, 0.6137], ["Ga", 0.6692, 0.3368, 0.608], ["Ga", 0.8313, 0.6707, 0.609], ["Ga", 0.8345, 0.1634, 0.6096], ["N", 0.1663, 0.6646, 0.5955], ["N", 0.3345, 0.9996, 0.6001], ["N", 0.1714, 0.1709, 0.598], ["N", 0.3298, 0.4976, 0.5973], ["N", 0.502, 0.835, 0.5984], ["N", 0.5029, 0.3378, 0.5958], ["N", 0.6625, 0.6638, 0.5961], ["N", 0.8391, 0.9968, 0.598], ["N", 0.6662, 0.1649, 0.5974], ["N", 0.8351, 0.5054, 0.5955], ["N", 0.0024, 0.835, 0.5965], ["N", 0.9965, 0.3303, 0.5958], ["Ga", 0.1672, 0.6667, 0.5537], ["Ga", 0.3339, 0.0, 0.5554], ["Ga", 0.1668, 0.1674, 0.5551], ["Ga", 0.3329, 0.4992, 0.555], ["Ga", 0.5003, 0.8337, 0.5551], ["Ga", 0.4999, 0.3348, 0.554], ["Ga", 0.6652, 0.6657, 0.5542], ["Ga", 0.8347, 0.9989, 0.555], ["Ga", 0.6663, 0.1658, 0.5545], ["Ga", 0.8337, 0.5014, 0.5534], ["Ga", 0.0004, 0.8342, 0.5544], ["Ga", 0.0002, 0.3326, 0.5538], ["N", 0.0, 0.5, 0.5404], ["N", 0.1667, 0.8333, 0.5404], ["N", 0.0, 0.0, 0.5404], ["N", 0.1667, 0.3333, 0.5404], ["N", 0.3333, 0.6667, 0.5404], ["N", 0.3333, 0.1667, 0.5404], ["N", 0.5, 0.5, 0.5404], ["N", 0.6667, 0.8333, 0.5404], ["N", 0.5, 0.0, 0.5404], ["N", 0.6667, 0.3333, 0.5404], ["N", 0.8333, 0.6667, 0.5404], ["N", 0.8333, 0.1667, 0.5404], ["Ga", 0.0, 0.5, 0.4978], ["Ga", 0.1667, 0.8333, 0.4978], ["Ga", 0.0, 0.0, 0.4978], ["Ga", 0.1667, 0.3333, 0.4978], ["Ga", 0.3333, 0.6667, 0.4978], ["Ga", 0.3333, 0.1667, 0.4978], ["Ga", 0.5, 0.5, 0.4978], ["Ga", 0.6667, 0.8333, 0.4978], ["Ga", 0.5, 0.0, 0.4978], ["Ga", 0.6667, 0.3333, 0.4978], ["Ga", 0.8333, 0.6667, 0.4978], ["Ga", 0.8333, 0.1667, 0.4978], ["N", 0.1667, 0.6667, 0.4839], ["N", 0.3333, 1.0, 0.4839], ["N", 0.1667, 0.1667, 0.4839], ["N", 0.3333, 0.5, 0.4839], ["N", 0.5, 0.8333, 0.4839], ["N", 0.5, 0.3333, 0.4839], ["N", 0.6667, 0.6667, 0.4839], ["N", 0.8333, 1.0, 0.4839], ["N", 0.6667, 0.1667, 0.4839], ["N", 0.8333, 0.5, 0.4839], ["N", 0.0, 0.8333, 0.4839], ["N", 1.0, 0.3333, 0.4839], ["Ga", 0.1667, 0.6667, 0.4413], ["Ga", 0.3333, 1.0, 0.4413], ["Ga", 0.1667, 0.1667, 0.4413], ["Ga", 0.3333, 0.5, 0.4413], ["Ga", 0.5, 0.8333, 0.4413], ["Ga", 0.5, 0.3333, 0.4413], ["Ga", 0.6667, 0.6667, 0.4413], ["Ga", 0.8333, 1.0, 0.4413], ["Ga", 0.6667, 0.1667, 0.4413], ["Ga", 0.8333, 0.5, 0.4413], ["Ga", 0.0, 0.8333, 0.4413], ["Ga", 1.0, 0.3333, 0.4413], ["N", 0.0, 0.5, 0.4273], ["N", 0.1667, 0.8333, 0.4273], ["N", 0.0, 0.0, 0.4273], ["N", 0.1667, 0.3333, 0.4273], ["N", 0.3333, 0.6667, 0.4273], ["N", 0.3333, 0.1667, 0.4273], ["N", 0.5, 0.5, 0.4273], ["N", 0.6667, 0.8333, 0.4273], ["N", 0.5, 0.0, 0.4273], ["N", 0.6667, 0.3333, 0.4273], ["N", 0.8333, 0.6667, 0.4273], ["N", 0.8333, 0.1667, 0.4273], ["Ga", 0.0, 0.5, 0.3847], ["Ga", 0.1667, 0.8333, 0.3847], ["Ga", 0.0, 0.0, 0.3847], ["Ga", 0.1667, 0.3333, 0.3847], ["Ga", 0.3333, 0.6667, 0.3847], ["Ga", 0.3333, 0.1667, 0.3847], ["Ga", 0.5, 0.5, 0.3847], ["Ga", 0.6667, 0.8333, 0.3847], ["Ga", 0.5, 0.0, 0.3847], ["Ga", 0.6667, 0.3333, 0.3847], ["Ga", 0.8333, 0.6667, 0.3847], ["Ga", 0.8333, 0.1667, 0.3847], ["N", 0.1667, 0.6667, 0.3708], ["N", 0.3333, 1.0, 0.3708], ["N", 0.1667, 0.1667, 0.3708], ["N", 0.3333, 0.5, 0.3708], ["N", 0.5, 0.8333, 0.3708], ["N", 0.5, 0.3333, 0.3708], ["N", 0.6667, 0.6667, 0.3708], ["N", 0.8333, 1.0, 0.3708], ["N", 0.6667, 0.1667, 0.3708], ["N", 0.8333, 0.5, 0.3708], ["N", 0.0, 0.8333, 0.3708], ["N", 1.0, 0.3333, 0.3708], ["H", 0.3333, 1.0, 0.3486], ["H", 0.1667, 0.1667, 0.3486], ["H", 0.3333, 0.5, 0.3486], ["H", 0.5, 0.8333, 0.3486], ["H", 0.6667, 0.6667, 0.3486], ["H", 0.6667, 0.1667, 0.3486], ["H", 0.8333, 0.5, 0.3486], ["H", 0.0, 0.8333, 0.3486], ["H", 1.0, 0.3333, 0.3486], ["Ga", 0.9968, 0.4969, 0.001], ["Ga", 0.1651, 0.8352, 0.9992], ["Ga", 0.0025, 0.9993, 0.001], ["Ga", 0.1672, 0.3324, 0.0025], ["Ga", 0.331, 0.6684, 0.0017], ["Ga", 0.344, 0.1746, 0.9949], ["Ga", 0.5044, 0.5056, 0.9982], ["Ga", 0.6698, 0.8345, 0.0003], ["Ga", 0.4946, 0.0002, 0.0016], ["Ga", 0.6685, 0.3337, 0.9983], ["Ga", 0.8251, 0.6581, 0.0015], ["Ga", 0.8326, 0.1632, 0.9987], ["N", 0.1627, 0.6673, 0.0145], ["N", 0.3297, 0.0034, 0.0138], ["N", 0.1733, 0.1678, 0.0131], ["N", 0.3345, 0.5017, 0.0134], ["N", 0.5003, 0.8345, 0.0135], ["N", 0.5062, 0.3402, 0.0131], ["N", 0.6636, 0.6688, 0.0152], ["N", 0.836, 0.0005, 0.0143], ["N", 0.6663, 0.1647, 0.0134], ["N", 0.8327, 0.4948, 0.0147], ["N", 0.9956, 0.829, 0.0132], ["N", 0.9982, 0.3302, 0.0146], ["Ga", 0.1655, 0.667, 0.0567], ["Ga", 0.3324, 0.0014, 0.056], ["Ga", 0.169, 0.1668, 0.056], ["Ga", 0.3345, 0.5003, 0.0564], ["Ga", 0.5006, 0.8338, 0.0565], ["Ga", 0.5008, 0.3341, 0.0554], ["Ga", 0.6655, 0.6665, 0.0568], ["Ga", 0.8337, 0.0004, 0.0565], ["Ga", 0.6672, 0.1671, 0.0561], ["Ga", 0.8327, 0.4984, 0.0567], ["Ga", 0.9995, 0.8325, 0.0562], ["Ga", 0.999, 0.3325, 0.0567], ["N", 0.0, 0.5, 0.0705], ["N", 0.1667, 0.8333, 0.0705], ["N", 0.0, 0.0, 0.0705], ["N", 0.1667, 0.3333, 0.0705], ["N", 0.3333, 0.6667, 0.0705], ["N", 0.3333, 0.1667, 0.0705], ["N", 0.5, 0.5, 0.0705], ["N", 0.6667, 0.8333, 0.0705], ["N", 0.5, 0.0, 0.0705], ["N", 0.6667, 0.3333, 0.0705], ["N", 0.8333, 0.6667, 0.0705], ["N", 0.8333, 0.1667, 0.0705], ["Ga", 0.0, 0.5, 0.1131], ["Ga", 0.1667, 0.8333, 0.1131], ["Ga", 0.0, 0.0, 0.1131], ["Ga", 0.1667, 0.3333, 0.1131], ["Ga", 0.3333, 0.6667, 0.1131], ["Ga", 0.3333, 0.1667, 0.1131], ["Ga", 0.5, 0.5, 0.1131], ["Ga", 0.6667, 0.8333, 0.1131], ["Ga", 0.5, 0.0, 0.1131], ["Ga", 0.6667, 0.3333, 0.1131], ["Ga", 0.8333, 0.6667, 0.1131], ["Ga", 0.8333, 0.1667, 0.1131], ["N", 0.1667, 0.6667, 0.127], ["N", 0.3333, 1.0, 0.127], ["N", 0.1667, 0.1667, 0.127], ["N", 0.3333, 0.5, 0.127], ["N", 0.5, 0.8333, 0.127], ["N", 0.5, 0.3333, 0.127], ["N", 0.6667, 0.6667, 0.127], ["N", 0.8333, 1.0, 0.127], ["N", 0.6667, 0.1667, 0.127], ["N", 0.8333, 0.5, 0.127], ["N", 0.0, 0.8333, 0.127], ["N", 1.0, 0.3333, 0.127], ["Ga", 0.1667, 0.6667, 0.1696], ["Ga", 0.3333, 1.0, 0.1696], ["Ga", 0.1667, 0.1667, 0.1696], ["Ga", 0.3333, 0.5, 0.1696], ["Ga", 0.5, 0.8333, 0.1696], ["Ga", 0.5, 0.3333, 0.1696], ["Ga", 0.6667, 0.6667, 0.1696], ["Ga", 0.8333, 1.0, 0.1696], ["Ga", 0.6667, 0.1667, 0.1696], ["Ga", 0.8333, 0.5, 0.1696], ["Ga", 0.0, 0.8333, 0.1696], ["Ga", 1.0, 0.3333, 0.1696], ["N", 0.0, 0.5, 0.1836], ["N", 0.1667, 0.8333, 0.1836], ["N", 0.0, 0.0, 0.1836], ["N", 0.1667, 0.3333, 0.1836], ["N", 0.3333, 0.6667, 0.1836], ["N", 0.3333, 0.1667, 0.1836], ["N", 0.5, 0.5, 0.1836], ["N", 0.6667, 0.8333, 0.1836], ["N", 0.5, 0.0, 0.1836], ["N", 0.6667, 0.3333, 0.1836], ["N", 0.8333, 0.6667, 0.1836], ["N", 0.8333, 0.1667, 0.1836], ["Ga", 0.0, 0.5, 0.2262], ["Ga", 0.1667, 0.8333, 0.2262], ["Ga", 0.0, 0.0, 0.2262], ["Ga", 0.1667, 0.3333, 0.2262], ["Ga", 0.3333, 0.6667, 0.2262], ["Ga", 0.3333, 0.1667, 0.2262], ["Ga", 0.5, 0.5, 0.2262], ["Ga", 0.6667, 0.8333, 0.2262], ["Ga", 0.5, 0.0, 0.2262], ["Ga", 0.6667, 0.3333, 0.2262], ["Ga", 0.8333, 0.6667, 0.2262], ["Ga", 0.8333, 0.1667, 0.2262], ["N", 0.1667, 0.6667, 0.2401], ["N", 0.3333, 1.0, 0.2401], ["N", 0.1667, 0.1667, 0.2401], ["N", 0.3333, 0.5, 0.2401], ["N", 0.5, 0.8333, 0.2401], ["N", 0.5, 0.3333, 0.2401], ["N", 0.6667, 0.6667, 0.2401], ["N", 0.8333, 1.0, 0.2401], ["N", 0.6667, 0.1667, 0.2401], ["N", 0.8333, 0.5, 0.2401], ["N", 0.0, 0.8333, 0.2401], ["N", 1.0, 0.3333, 0.2401], ["H", 0.3333, 1.0, 0.2623], ["H", 0.1667, 0.1667, 0.2623], ["H", 0.3333, 0.5, 0.2623], ["H", 0.5, 0.8333, 0.2623], ["H", 0.6667, 0.6667, 0.2623], ["H", 0.6667, 0.1667, 0.2623], ["H", 0.8333, 0.5, 0.2623], ["H", 0.0, 0.8333, 0.2623], ["H", 1.0, 0.3333, 0.2623], ["O", 0.5036, 0.5295, 0.9574], ["O", 0.3555, 0.6203, 0.745], ["Al", 0.6969, 0.8756, 0.7276], ["O", 0.6716, 0.8262, 0.6522], ["O", 0.0558, 0.4579, 0.7554], ["O", 0.361, 0.2356, 0.7556], ["Al", 0.7246, 0.6333, 0.7792], ["Al", 0.3002, 0.0667, 0.7705], ["Al", 0.3501, 0.3155, 0.8463], ["O", 0.7852, 0.9629, 0.9072], ["O", 0.0881, 0.5171, 0.8636], ["O", 0.0472, 0.115, 0.8192], ["O", 0.8164, 0.4628, 0.7399], ["Al", 0.2135, 0.6292, 0.8896], ["Mg", 0.837, 0.5496, 0.9304], ["O", 0.7575, 0.5927, 0.9656], ["Mg", 0.1662, 0.8149, 0.8124], ["Al", 0.3285, 0.8253, 0.9417], ["O", 0.6824, 0.2924, 0.958], ["Al", 0.844, 0.7128, 0.8291], ["O", 0.6165, 0.7059, 0.711], ["N", 0.6121, 0.6864, 0.9014], ["Al", 0.4759, 0.5674, 0.7315], ["O", 0.4517, 0.9556, 0.7222], ["O", 0.1686, 0.846, 0.9588], ["Al", 0.9674, 0.297, 0.6722], ["N", 0.0579, 0.3494, 0.8126], ["O", 0.8841, 0.4041, 0.909], ["Al", 0.9885, 0.7992, 0.668], ["O", 0.2574, 0.0413, 0.8072], ["Al", 0.191, 0.5703, 0.7303], ["O", 0.3224, 0.3421, 0.808], ["O", 0.3517, 0.42, 0.7122], ["Mg", 0.3037, 0.4825, 0.6712], ["Mg", 0.4328, 0.6556, 0.785], ["O", 0.1422, 0.9975, 0.9091], ["Al", 0.8285, 0.4739, 0.67], ["O", 0.294, 0.9728, 0.6847], ["Al", 0.6892, 0.9872, 0.665], ["N", 0.8401, 0.1436, 0.9567], ["Al", 0.5159, 0.1493, 0.9417], ["O", 0.7497, 0.5504, 0.8093], ["Al", 0.0517, 0.8886, 0.9372], ["O", 0.8489, 0.3437, 0.6912], ["Al", 0.5639, 0.0858, 0.8819], ["O", 0.528, 0.2795, 0.8039], ["Al", 0.8168, 0.5951, 0.7172], ["N", 0.4949, 0.503, 0.6541], ["O", 0.6717, 0.1321, 0.9151], ["Al", 0.9841, 0.582, 0.7558], ["Al", 0.1909, 0.4769, 0.8398], ["O", 0.1358, 0.6951, 0.7351], ["O", 0.6108, 0.8841, 0.7609], ["O", 0.1521, 0.95, 0.75], ["O", 0.8344, 0.1452, 0.6502], ["O", 0.7846, 0.7925, 0.7994], ["Al", 0.6457, 0.3652, 0.8336], ["N", 0.4029, 0.2142, 0.9558], ["Mg", 0.2478, 0.8805, 0.7225], ["Al", 0.9216, 0.1784, 0.826], ["Al", 0.5434, 0.3661, 0.6695], ["O", 0.6814, 0.369, 0.647], ["Al", 0.8122, 0.279, 0.9376], ["O", 0.2556, 0.1415, 0.86], ["O", 0.5526, 0.1625, 0.8477], ["O", 0.8693, 0.7032, 0.7503], ["Al", 0.4365, 0.0786, 0.8173], ["O", 0.5615, 0.9304, 0.8691], ["Al", 0.4598, 0.3649, 0.7829], ["Al", 0.1547, 0.4975, 0.9494], ["Al", 0.2969, 0.131, 0.8995], ["O", 0.0505, 0.2077, 0.9094], ["Al", 0.0873, 0.0106, 0.8428], ["Al", 0.1363, 0.6234, 0.6649], ["Al", 0.2491, 0.2616, 0.7306], ["O", 0.385, 0.211, 0.6518], ["O", 0.0273, 0.0191, 0.9603], ["O", 0.0234, 0.834, 0.8317], ["Al", 0.5635, 0.0194, 0.7525], ["O", 0.1272, 0.3319, 0.6519], ["O", 0.1207, 0.2365, 0.7574], ["Al", 0.0131, 0.0574, 0.6882], ["O", 0.9881, 0.4699, 0.96], ["Al", 0.6238, 0.5451, 0.8829], ["Al", 0.702, 0.8971, 0.7963], ["Al", 0.0136, 0.1629, 0.9476], ["Al", 0.9746, 0.8887, 0.7409], ["O", 0.1573, 0.5244, 0.694], ["Al", 0.7258, 0.2956, 0.7197], ["O", 0.7249, 0.173, 0.7443], ["N", 0.6839, 0.5106, 0.6916], ["O", 0.2664, 0.5974, 0.8101], ["O", 0.3447, 0.314, 0.9074], ["Al", 0.8163, 0.8146, 0.8922], ["O", 0.9788, 0.4807, 0.6484], ["Mg", 0.9169, 0.1735, 0.7415], ["O", 0.2253, 0.7591, 0.9102], ["O", 0.704, 0.988, 0.7016], ["O", 0.1463, 0.3352, 0.961], ["N", 0.8774, 0.7577, 0.9234], ["Al", 0.4769, 0.0463, 0.6887], ["O", 0.2497, 0.3861, 0.8616], ["O", 0.9557, 0.8768, 0.7021], ["Al", 0.9081, 0.3853, 0.8721], ["O", 0.5462, 0.7895, 0.8152], ["O", 0.956, 0.6406, 0.6902], ["Al", 0.1446, 0.2578, 0.7954], ["O", 0.3556, 0.8943, 0.828], ["O", 0.8241, 0.6993, 0.6492], ["O", 0.8978, 0.2133, 0.8632], ["N", 0.0611, 0.9955, 0.654], ["O", 0.1895, 0.1386, 0.7024], ["O", 0.5632, 0.2261, 0.6989], ["O", 0.8009, 0.4057, 0.8492], ["O", 0.1166, 0.7661, 0.6494], ["O", 0.3667, 0.6807, 0.8678], ["Al", 0.9138, 0.0927, 0.8862], ["O", 0.8671, 0.9622, 0.7452], ["Al", 0.0981, 0.5047, 0.7925], ["Al", 0.4756, 0.3817, 0.9369], ["O", 0.4658, 0.9892, 0.961], ["O", 0.981, 0.1892, 0.7002], ["Al", 0.5224, 0.7804, 0.8934], ["O", 0.4472, 0.0379, 0.7767], ["N", 0.5431, 0.543, 0.7671], ["O", 0.7766, 0.6766, 0.8637], ["O", 0.2878, 0.6632, 0.962], ["O", 0.294, 0.6466, 0.6496], ["O", 0.2081, 0.4972, 0.9131], ["Al", 0.2143, 0.3527, 0.8997], ["Al", 0.4488, 0.8194, 0.8409], ["O", 0.9386, 0.97, 0.8667], ["O", 0.5403, 0.0059, 0.6556], ["O", 0.0428, 0.6299, 0.792], ["O", 0.5313, 0.4169, 0.8541], ["Al", 0.684, 0.9738, 0.9369], ["O", 0.4418, 0.1068, 0.904], ["O", 0.7821, 0.0697, 0.8051], ["Al", 0.6874, 0.683, 0.942], ["Al", 0.6551, 0.6524, 0.6706], ["Al", 0.2414, 0.0835, 0.6707], ["O", 0.6845, 0.8334, 0.96], ["O", 0.6301, 0.4527, 0.9139], ["O", 0.499, 0.8532, 0.9247]]}, "definitions": "The barrier for holes is the channel's valence edge less the insulator's, and that for electrons is the insulator's conduction edge less the channel's. By our own rule, the glass's valence edge passes over one filled level for every 20 anions, which in oxides usually puts it 0.2 to 0.7 eV under the highest, and with nitrogen can put it further. Its conduction edge passes over up to as many empty levels that are spread over fewer than ten atoms.", "run_times": ["r²SCAN and HSE06 on the channel's crystal (4 atoms): 11 s on 16 vCPUs (Intel Xeon).", "melt, quench and vibrations of the glass with PET-MAD, 6 runs (124 atoms): 2,934 to 4,886 s each on 4 vCPUs (AMD EPYC).", "r²SCAN relaxation of the glass in the DFT code, 6 runs (124 atoms): 130 to 419 s each on 16 vCPUs (Intel Xeon).", "levels of the glass in the DFT code, once with HSE06 and twice with dielectric-dependent PBE0, 6 runs (124 atoms): 230 to 488 s each on 16 vCPUs (Intel Xeon).", "melt and quench of the insulator on the channel with PET-MAD, 10 runs (312 atoms): 1,017 to 2,799 s each on 16 vCPUs (AMD EPYC, Intel Xeon).", "r²SCAN relaxation of the stack in the DFT code, 10 runs (402 atoms): 338 to 903 s each on 16 vCPUs (Intel Xeon)."]}